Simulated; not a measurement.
{"formula": "FrZn3F9", "space_group": "P6/mmm", "property": "relaxed structure and formation energy", "method": {"name": "r²SCAN", "program": "dft", "known_error": "On oxides and halides in our tests, it missed measured formation enthalpies by 0.07 eV per atom and volumes by 1% on average."}, "notes": ["A learned potential took the relaxation's first steps, and DFT finished it. No distortion of lower symmetry was looked for, except any that an order of spins or orbitals brings, so the crystal may be unstable against one.", "The values with spin–orbit coupling rest on a further run, with no atom moved. All the others leave it out.", "The hull is built from a list of measured and predicted phases of these elements, in the same method. Most of those were relaxed by a learned potential and then loosely by DFT, which in a few left the potential's cell as it was.", "The states at the Fermi level are averaged over about 0.1 eV.", "A label such as F1 counts that element's sites, in the structure's order.", "The formation energy is relative to bcc Fr (a calculated form, as the solid has never been made), hcp Zn and F₂ molecules.", "Our list of phases has no other structure of this formula, so none was compared.", "Nearly all the compounds of Fr from which the hull is built are copies of like elements' compounds, so a missing competing phase is likelier than usual.", "Francium has no stable isotope, so this crystal is radioactive."], "caution": "Some of these results are doubtful; see the notes after them.", "structure": {"cell": {"a": 7.424, "c": 3.874}, "sites": [["Fr", "1a", 0, 0, 0], ["Zn", "3g", 0.5, 0, 0.5], ["F", "3f", 0.5, 0, 0], ["F", "6m", 0.2055, 0.411, 0.5]], "relaxed_in": "r²SCAN", "before_relaxation": {"source": "a guess, made by putting other elements into another crystal's structure, with its cell estimated from like compounds, by learned potentials and a fit to DFT's volumes", "space_group": "P6/mmm", "cell": {"a": 7.418, "c": 3.877}, "sites": [["Fr", "1a", 0, 0, 0], ["Zn", "3g", 0.5, 0, 0.5], ["F", "3f", 0.5, 0, 0], ["F", "6m", 0.2042, 0.4084, 0.5]]}}, "values": {"formation_energy_eV_per_atom": -2.287, "energy_above_hull_meV_per_atom": 0, "band_gap_eV": 0.0, "states_at_fermi_level_per_eV_per_atom": 0.37, "unenhanced_sommerfeld_coefficient_mJ_per_K2_per_mol_of_atoms": 0.87, "density_g_per_cm3": 5.3, "volume_Å3_per_atom": 14.23, "magnetic_order": "none", "formation_energy_with_spin_orbit_eV_per_atom": -2.287, "band_gap_with_spin_orbit_eV": 0.0, "states_at_fermi_level_with_spin_orbit_per_eV_per_atom": 0.37, "dimensions_of_bonding": 3, "is_polar": false, "nearest_neighbours_Å": {"Zn–F": 1.94, "Fr–F": 3.28}, "neighbours": {"Fr": "18 F (12 at 3.28 and 6 at 3.71 Å)", "Zn": "6 F at 1.94 Å [ZnF₆ octahedron, angles 86 to 94°]", "F1": "2 Zn at 1.94 Å (180° apart) and 2 Fr at 3.71 Å", "F2": "2 Zn at 1.94 Å (146° apart) and 2 Fr at 3.28 Å"}, "shortest_distances_of_other_pairs_Å": {"Zn–Zn": 3.71, "Fr–Fr": 3.87}, "lowest_mixture_of_other_formulas": [{"formula": "ZnF2", "space_group": "P4_2/mnm", "share_of_atoms": 0.462, "formation_energy_eV_per_atom": -2.591, "structure_is_from": "the Materials Project"}, {"formula": "FrZnF4", "space_group": "C2/c", "share_of_atoms": 0.462, "formation_energy_eV_per_atom": -2.331, "structure_is_by_analogy": true}, {"formula": "F2", "space_group": "C2/c", "share_of_atoms": 0.077, "formation_energy_eV_per_atom": -0.048, "structure_is_from": "the Materials Project"}], "energy_above_that_mixture_meV_per_atom": -11}, "notes_on_the_results": {"notes": ["Through its 6 F, Zn shares corners with 6 Zn (Zn–F–Zn 146 to 180°). That count leaves out Fr.", "The relaxed crystal is itself among the listed phases, one built by analogy with a form of CsZn₃F₉.", "Weak moments appear on a coarse mesh of k-points, but not on the finest.", "By the formula's charges, its anions' p bands have holes, which r²SCAN tends to spread too far. A real crystal would probably trap those, on single anions or between two, and so have a gap."]}, "run_times": {"relaxation_and_ground_state": ["The learned potential PET-MAD, first guess at the structure, which DFT may not use (13 atoms): 15 s on 4 vCPUs (AMD EPYC).", "r²SCAN single point, 9 runs: from 12 s (13 atoms, 128 k-points, light settings) to 2.6 min (13 atoms, 128 k-points, spin-polarised, light settings) on 4 vCPUs (Intel Xeon), summing to 11 min.", "r²SCAN single point, 8 runs (spin-polarised): from 29 s (26 atoms, 4×4×4 k-mesh, light settings) to 3.3 min (13 atoms, 637 k-points) on 16 vCPUs (Intel Xeon), summing to 10 min.", "r²SCAN relaxation (13 atoms, 250 k-points, spin-polarised, 7 steps): 58 s on 16 vCPUs (AMD EPYC).", "r²SCAN single point with band energies (13 atoms, 270 k-points, bands at 128 k-points): 15 s on 16 vCPUs (Intel Xeon).", "r²SCAN single point with density of states (13 atoms, 128 k-points, 1,024-point k-mesh for the density of states): 33 s on 4 vCPUs (Intel Xeon).", "r²SCAN+SOC single point with density of states (13 atoms, 128 k-points, 1,024-point k-mesh for the density of states): 91 s on 16 vCPUs (Intel Xeon).", "Together these used 4.3 vCPU-hours."]}}